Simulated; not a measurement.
{"guest": "Zr", "face": "MnP-type RhSi(011)", "about": "Zr in place of Si, from the face inwards. That bears on whether it gathers at the face of a growing film of RhSi, or is buried in it. The face was cut from the crystal with a = 5.57, b = 3.11, c = 6.39 Å, with Si outermost.", "method": "Plane-wave PAW DFT in VASP 6.6.1, with its usual datasets at 450 eV. rev-vdW-DF2 made the structures, from the proposals of the learned potential PET-MAD. RPBE, BEEF-vdW and r²SCAN+rVV10 are single points on those, with all lengths scaled to each one's own lattice. The face is an ideal one, in a small cell with no other defect, and energies are electronic unless they say otherwise. The slab is Rh32Si32, 9.8 Å thick with its lowest 20 atoms held, in a cell of 0.79 nm² by 23.6 Å. Its k-mesh is 3×3 for structures and 4×4 shifted for energies, which are extrapolated from a Gaussian smearing of 0.2 eV, and have a dipole correction. The slab's runs have no spin, and each state was tested for a magnet from one start in rev-vdW-DF2. Against rev-vdW-DF2's, lengths are +0.8% in RPBE, +0.5% in BEEF-vdW, -0.5% in r²SCAN+rVV10. The guest is counted from solid Zr, and the atom that it replaces from solid Si, which needn't be in equilibrium with this compound.", "search": "One Si atom was replaced in each of 4 of its planes. At each site, PET-MAD relaxed 32 starts up to 1.5 Å off the site, and DFT the lowest one or two that stayed within 2.4 Å of it and left the other atoms on theirs. Any structure in which whole planes of the film had slid was set aside, even if lower, since these values are for the unfaulted film. The guest may be lower between the atoms, on top of the face, or where a neighbour has filled the site, none of which is sought here, and nor is any barrier.", "known_errors": ["Our check against measurements, mostly quoted ones, had only lone atoms in pure metals, with no halogen and only two on a lattice site. It added the interstitials' zero-point energies. For the deepest H's energy against the enthalpy of solution in the bulk, in 14 cases (H), rev-vdW-DF2 was off by a mean 0.11 eV (24% of their mean size), and by 21% in the changes between them, which met our mark. The first figure is 42% in RPBE, 52% in BEEF-vdW and 23% in r²SCAN+rVV10. For the face's state against the deepest, beside the enthalpy of segregation, in 15 cases (C, S, Si and H), rev-vdW-DF2 was off by a mean 0.29 eV (23% of their mean size), and by 56% in the changes between them, which missed our mark. The first figure is 25% in RPBE, 25% in BEEF-vdW and 30% in r²SCAN+rVV10. Those on a lattice site were off by 0.70 eV (50%) and 0.75 eV (79%), against measurements that we had marked beforehand as weak.", "In random samples, the differences between a case's states and tops moved by a mean 0.01 eV (1% of their mean size) and at most 0.10 eV, in 174 cases, with two more k-points each way in rev-vdW-DF2. Lone atoms' formation energies then moved by a mean 0.01 eV (1% of their mean size) and at most 0.14 eV, in 171 cases. The Bader charges' grid wasn't tested.", "Our DFT code, a second code with its own datasets, differed on the energies between states and tops by a mean 0.02 eV (1% of their mean size) and at most 0.14 eV, in 122 cases, and in r²SCAN+rVV10 by a mean 0.02 eV (1% of their mean size) and at most 0.15 eV, in 122 cases. It didn't repeat the formation energies.", "On lattice sites, a larger slab moved those differences in rev-vdW-DF2 by a mean 0.11 eV (13% of their mean size) and at most 0.53 eV, in 18 cases, and the formation energies by a mean 0.09 eV (5% of their mean size) and at most 0.59 eV, in 20 cases.", "Between the atoms, a larger slab moved those differences in rev-vdW-DF2 by a mean 0.08 eV (4% of their mean size) and at most 0.37 eV, in 9 cases, and the formation energies by a mean 0.05 eV (4% of their mean size) and at most 0.20 eV, in 9 cases.", "With three times the starts, on the same potential, 1 of 119 states and 1 of 15 tops were new or over 0.05 eV lower."], "sites": [{"site_under_the_outermost_atoms_Å": 0.0, "the_guest_lies": "in the site", "formation_energy_eV": {"rev-vdW-DF2": 0.31, "RPBE": 0.41, "BEEF-vdW": 0.36, "r²SCAN+rVV10": 0.25, "range": "0.16 eV, 48% of their mean size", "signs": "agree"}, "energy_over_that_at_4.2_Å_eV": {"rev-vdW-DF2": -0.95, "RPBE": -0.92, "BEEF-vdW": -1.04, "r²SCAN+rVV10": -1.18, "range": "0.26 eV, 25% of their mean size", "signs": "agree"}, "in_rev-vdW-DF2": {"move_off_the_site_Å": 0.6, "height_over_the_clean_face's_outermost_atoms_Å": 0.59, "nearest_neighbours_Å": {"Rh": [2.6, 2.6, 2.65, 2.66], "Si": [2.85]}, "bader_charge_e": 1.35, "largest_move_of_a_film_atom_Å": 0.17, "it_and_its_neighbours_Å": "Zr 0.00 0.00 0.59; Rh -2.27 0.47 -0.58; Rh 2.23 0.53 -0.64; Rh 1.02 -1.97 -0.85; Rh -0.12 2.26 -0.80; Si -1.30 -1.61 -1.38"}}, {"site_under_the_outermost_atoms_Å": 1.4, "the_guest_lies": "in the site", "formation_energy_eV": {"rev-vdW-DF2": 1.17, "RPBE": 1.24, "BEEF-vdW": 1.23, "r²SCAN+rVV10": 1.33, "range": "0.16 eV, 13% of their mean size", "signs": "agree"}, "energy_over_that_at_4.2_Å_eV": {"rev-vdW-DF2": -0.09, "RPBE": -0.09, "BEEF-vdW": -0.17, "r²SCAN+rVV10": -0.1, "range": "0.08 eV, 71% of their mean size", "signs": "agree"}, "in_rev-vdW-DF2": {"move_off_the_site_Å": 0.63, "height_over_the_clean_face's_outermost_atoms_Å": -1.52, "nearest_neighbours_Å": {"Rh": [2.54, 2.54, 2.58, 2.63, 2.68, 2.72], "Si": [2.81, 3.08]}, "bader_charge_e": 1.54, "largest_move_of_a_film_atom_Å": 0.65, "it_and_its_neighbours_Å": "Zr 0.00 0.00 -1.52; Rh 2.19 -0.13 -0.23; Rh 0.68 0.95 -3.78; Rh -0.09 -2.12 -0.05; Rh -1.53 -0.97 -3.44; Rh -2.55 -0.25 -0.74; Rh -1.19 2.23 -0.51; Si 1.06 1.92 0.24; Si -0.24 2.90 -2.53"}}, {"site_under_the_outermost_atoms_Å": 2.6, "the_guest_lies": "in the site", "formation_energy_eV": {"rev-vdW-DF2": 0.39, "RPBE": 0.41, "BEEF-vdW": 0.4, "r²SCAN+rVV10": 0.43, "range": "0.04 eV, 10% of their mean size", "signs": "agree"}, "energy_over_that_at_4.2_Å_eV": {"rev-vdW-DF2": -0.87, "RPBE": -0.92, "BEEF-vdW": -1.0, "r²SCAN+rVV10": -1.0, "range": "0.13 eV, 14% of their mean size", "signs": "agree"}, "in_rev-vdW-DF2": {"move_off_the_site_Å": 0.38, "height_over_the_clean_face's_outermost_atoms_Å": -2.2, "nearest_neighbours_Å": {"Rh": [2.49, 2.6, 2.61, 2.67, 2.68, 2.73], "Si": [2.92, 2.96]}, "bader_charge_e": 1.61, "largest_move_of_a_film_atom_Å": 0.6, "it_and_its_neighbours_Å": "Zr 0.00 0.00 -2.20; Rh 0.56 0.98 0.02; Rh -0.88 2.11 -3.43; Rh -0.75 -1.60 -0.28; Rh -2.18 -0.50 -3.66; Rh 0.24 -2.45 -3.25; Rh 2.36 -0.55 -3.44; Si 1.42 1.55 -4.23; Si 2.75 0.55 -1.25"}}, {"site_under_the_outermost_atoms_Å": 4.2, "the_guest_lies": "in the site", "formation_energy_eV": {"rev-vdW-DF2": 1.26, "RPBE": 1.33, "BEEF-vdW": 1.4, "r²SCAN+rVV10": 1.43, "range": "0.17 eV, 13% of their mean size", "signs": "agree"}, "in_rev-vdW-DF2": {"move_off_the_site_Å": 0.64, "height_over_the_clean_face's_outermost_atoms_Å": -4.24, "nearest_neighbours_Å": {"Rh": [2.5, 2.55, 2.63, 2.65, 2.67, 2.67], "Si": [2.88, 3.02]}, "bader_charge_e": 1.57, "largest_move_of_a_film_atom_Å": 0.71, "it_and_its_neighbours_Å": "Zr 0.00 0.00 -4.24; Rh -0.66 -0.89 -6.49; Rh 0.88 -2.11 -3.12; Rh 2.20 0.49 -2.88; Rh 0.67 1.70 -6.16; Rh -0.29 2.49 -3.32; Rh -2.36 0.55 -3.13; Si -1.46 -1.57 -2.31; Si -2.81 -0.45 -5.25"}}], "doubts": ["Some of these results are doubtful; see the notes after them."], "notes_on_the_results": {"doubts": ["The state at 1.4 Å has a whole plane of the film shifted sideways by 0.3 Å, so its energy may depend on the slab's size.", "The state at 4.2 Å has a whole plane of the film shifted sideways by 0.5 Å, so its energy may depend on the slab's size."]}, "run_times": ["rev-vdW-DF2 single points on a crystal at several volumes in VASP, 3 runs (2 to 8 atoms): 289 to 872 s each on 16 vCPUs (AMD EPYC, Intel Xeon).", "RPBE single points on a crystal at several volumes in VASP, 3 runs (2 to 8 atoms): 23 to 295 s each on 16 vCPUs (AMD EPYC, Intel Xeon).", "BEEF-vdW single points on a crystal at several volumes in VASP, 3 runs (2 to 8 atoms): 356 to 846 s each on 16 vCPUs (AMD EPYC, Intel Xeon).", "r²SCAN+rVV10 single points on a crystal at several volumes in VASP, 3 runs (2 to 8 atoms): 272 to 819 s each on 16 vCPUs (AMD EPYC).", "a search with the learned potential PET-MAD, 5 runs (64 atoms): 43 to 98 s each on 16 vCPUs (AMD EPYC, Intel Xeon).", "rev-vdW-DF2 relaxation of a slab in VASP, with the learned potential PET-MAD choosing the steps, 8 runs (64 atoms): 798 to 1,715 s each on 16 vCPUs (AMD EPYC, Intel Xeon).", "rev-vdW-DF2 single point on a slab in VASP, with Bader's charges by critic2, 5 runs (64 atoms): 695 to 847 s each on 16 vCPUs (AMD EPYC).", "RPBE, BEEF-vdW and r²SCAN+rVV10 single points on a slab in VASP, 5 runs (64 atoms): 2,163 to 3,341 s each on 16 vCPUs (AMD EPYC, Intel Xeon).", "rev-vdW-DF2 test for spin in VASP, 5 runs (64 atoms): 1,634 to 6,610 s each on 16 vCPUs (AMD EPYC, Intel Xeon)."]}